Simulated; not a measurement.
{"formula": "CrIr2Pd", "space_group": "R-3m", "property": "magnetic moments under pressure", "method": {"name": "r²SCAN, from cells of slightly less and more volume with the shape and atoms relaxed, at 0 K", "program": "dft", "known_error": "In our tests of r²SCAN on three strongly magnetic metals, the net moment's fall with pressure was within 12% of the measured one in two of them, but three times too small in YFe₂, and in 29 crystals whose d ln m/d ln V was 1 or more, another meta-GGA found no magnetic order in half, and typically differed by a factor of two in the rest."}, "notes": ["The values leave out spin–orbit coupling.", "The remaining notes are on the crystal's structure and ground state.", "r²SCAN puts the magnetic metals Cr, Fe and Co too low in energy beside many of their compounds, so one that has been made can seem unstable, most of all where that element is among its competing phases.", "r²SCAN can give a metal moments that are too large, or that the real one lacks, and can choose the wrong order."], "caution": "The crystal's structure or ground state is in some doubt; see the notes after the results.", "values": {"log_moment_slope_with_log_volume": 1.66, "hydrostatic_bulk_modulus_GPa": 252}, "structure": {"cell": {"a": 2.716, "c": 26.403}, "sites": [["Cr", "3a", 0, 0, 0], ["Ir", "6c", 0, 0, 0.2555], ["Pd", "3b", 0, 0, 0.5]], "relaxed_in": "r²SCAN", "starting_structure": "a calculated one from the Alexandria database"}, "ground_state": {"method": "r²SCAN", "program": "dft", "energy_above_hull_meV_per_atom": 109, "magnetic_order": "antiferromagnetic"}, "notes_on_the_results": {"notes": ["With 2% less and more volume (steps of 0.02 in ln V), and the shape and atoms relaxed, in the same magnetic order, the pressure changes by +5.31 and −4.77 GPa, which is a bulk modulus of 252 GPa. Each 1% of volume changes a by 0.31% and c by 0.37%.", "The integral of the spin density's size, which is 0.73 μB per atom, changes by −3.42% when squeezed and by +3.21% when stretched, so d ln m/d ln V is 1.66.", "The remaining notes are on the crystal's structure and ground state.", "In its magnetic order, a distortion strains the crystal by up to 0.8% and shifts atoms by up to 0.02 Å, which is averaged out in the structure that is given."]}, "run_times": {"this_property": ["r²SCAN relaxation in a fixed cell, 7 runs (8 atoms, 900 k-points, spin-polarised): from 31 s (1 step) to 86 s (3 steps) on 16 vCPUs, summing to 6.7 min."]}}